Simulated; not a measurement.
{"formula": "NdCoAl4", "space_group": "Pmma", "property": "electric field gradients and quadrupole couplings", "method": {"name": "r²SCAN", "program": "our DFT code", "known_error": "In our tests on 74 crystals, 83 quadrupole couplings of various elements lay typically 10% from the measured ones, and within 25% four times in five, though small ones can be far off."}, "notes": ["The gradients are for atoms at rest. Vzz is the tensor's principal value of largest size. A coupling is the size of eQVzz/h, for the isotope's tabulated quadrupole moment Q (Stone, IAEA, INDC(NDS)-0833, 2021). A site's number counts its element's sites in the structure's order.", "In our tests on five metals of lanthanides with 4f in the core, each relaxed in both codes, our DFT code's and VASP's gradients at atoms other than the lanthanide and Pt differed by up to a quarter, and small ones and their asymmetries by more.", "Any hyperfine field from the 4f moments of Nd is left out.", "The remaining notes are on the crystal's structure and ground state.", "Nd is calculated as trivalent, with its 4f electrons held in the core, so their moment and levels are left out. Its PAW file is pslibrary's, regenerated with an added f projector that was set by agreement with VASP."], "caution": "Some of these results are doubtful; see the notes after them.", "structure": {"cell": {"a": 7.644, "b": 4.011, "c": 6.858}, "sites": [["Nd", "2e", 0.25, 0, 0.3849], ["Co", "2e", 0.25, 0, 0.8174], ["Al", "2a", 0, 0, 0], ["Al", "2f", 0.25, 0.5, 0.0413], ["Al", "4j", 0.0712, 0.5, 0.7025]], "relaxed_in": "r²SCAN", "starting_structure": "a calculated one from the Materials Project"}, "values": {"sites": {"Nd": {"Vzz_1e21_V_per_m2": null}, "Co": {"Vzz_1e21_V_per_m2": -1.86, "asymmetry": 0.23, "isotope": "59Co", "quadrupole_coupling_size_MHz": 18.9, "highest_NQR_line_MHz": 4.03}, "Al1": {"Vzz_1e21_V_per_m2": -4.84, "asymmetry": 0.03, "Vzz_axis": "towards a neighbouring Co", "isotope": "27Al", "quadrupole_coupling_size_MHz": 17.2, "highest_NQR_line_MHz": 5.14}, "Al2": {"Vzz_1e21_V_per_m2": 1.96, "asymmetry": 0.4, "Vzz_axis": "along a", "isotope": "27Al", "quadrupole_coupling_size_MHz": 6.96, "highest_NQR_line_MHz": 2.03}, "Al3": {"Vzz_1e21_V_per_m2": 1.55, "asymmetry": 0.72, "Vzz_axis": "at 86° to its shortest bond (to Co)", "isotope": "27Al", "quadrupole_coupling_size_MHz": 5.49, "highest_NQR_line_MHz": 1.52}}}, "ground_state": {"method": "r²SCAN", "program": "our DFT code", "energy_above_hull_meV_per_atom": 0, "magnetic_order_without_4f_moments": "none"}, "notes_on_the_results": {"notes": ["In 10²¹ V/m², Vzz comes out as +7.78 (asymmetry 0.42) at Nd. That isn't given as a value, since the 4f electrons are frozen as a round shell, which leaves out their own gradient.", "By Löwdin's projections, Al1's p orbital along the axis of Vzz holds 0.84 electrons, and the two across it 0.67 each on average; Al2's p orbital along the axis of Vzz holds 0.68 electrons, and the two across it 0.79 each on average; Al3's p orbital along the axis of Vzz holds 0.71 electrons, and the two across it 0.79 each on average. These counts move charge from anions to cations, so they compare only between sites with like neighbours, and to about 0.03 electron. In our tests an imbalance of under 0.2 electron followed the gradient poorly.", "At Co, a coarser mesh of k-points may change the gradient by up to a quarter, or by 0.04 × 10²¹ V/m² where it is small.", "The remaining notes are on the crystal's structure and ground state.", "Learned potentials relaxed some other structures of this formula and put them higher, and DFT didn't calculate them, so one may still be lower."]}, "run_times": {"this_property": ["Our DFT code, r²SCAN single point with electric field gradients, 2 runs (12 atoms): 8 s (450 k-points) and 12 s (896 k-points) on 16 vCPUs (AMD EPYC).", "Our DFT code, r²SCAN single point (12 atoms, 450 k-points): 11 s on 16 vCPUs (AMD EPYC).", "Together these used 8.3 vCPU-minutes."]}}